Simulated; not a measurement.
{"formula": "ScNi", "space_group": "Pm-3m", "property": "the formation energy and the cohesive energy", "method": {"name": "the RPA on formation and cohesion, starting from the crystal as relaxed in r²SCAN", "program": "VASP 6.6.1", "as_run": ["VASP calculated the energy by the RPA, with exact exchange, on r²SCAN's orbitals, for the structure that r²SCAN relaxed, and moved no atom."], "by_quantity": ["formation energy, cohesive energy: RPA"], "in_general": "Exact exchange plus correlation in the random-phase approximation (RPA), on r²SCAN's orbitals, for the relaxed crystal, its elements and most free atoms, without vibrations. It takes metals and magnets. In our tests it missed 41 measured formation enthalpies by 0.05 eV per atom on average, and r²SCAN by 0.07. Twelve light insulators' cohesive energies were 0.1 to 0.4 eV per atom below the measurements in Goldzak et al. (2022). VASP gives the exchange and correlation energies. In a second check, our DFT code repeats them for the crystal and most elements, but no free atom. Our own scripts combine and extrapolate runs with several cutoffs, k-meshes, boxes and frozen cores.", "caveats": ["The error is judged from the changes with the k-mesh and from tests against a second program. The cohesive energy's error also has an allowance for the free atoms, which is largest, and partly a guess, for an open d shell. Both errors leave out the RPA's own error.", "The RPA's orbitals, r²SCAN's and not PBEsol's, were chosen here partly because they matched measured energies and volumes slightly better, in tests that may have included this crystal."]}, "notes": ["VASP calculated the energy by the RPA, with exact exchange, on r²SCAN's orbitals, for the structure that r²SCAN relaxed, and moved no atom.", "The error is judged from the changes with the k-mesh and from tests against a second program. The cohesive energy's error also has an allowance for the free atoms, which is largest, and partly a guess, for an open d shell. Both errors leave out the RPA's own error. Between two forms of one formula the elements cancel, which usually leaves an error of 0.01 to 0.025 eV per atom. The calculations went as far as 216 k-points for ScNi, with reduced cutoffs on the finest mesh."], "values": {"formation_energy_by_the_RPA_in_eV_per_atom": -0.47, "cohesive_energy_by_the_RPA_in_eV_per_atom": 4.57}, "structure": {"cell": {"a": 3.146}, "sites": [["Sc", "1a", 0, 0, 0], ["Ni", "1b", 0.5, 0.5, 0.5]], "relaxed_in": "r²SCAN", "starting_structure": "a measured one from the Crystallography Open Database"}, "notes_on_the_results": {"notes": ["Formation energy by the RPA: −0.47 ± 0.04 eV per atom, from hcp Sc (space group P6_3/mmc) and ferromagnetic fcc Ni (space group Fm-3m), whose energies were found beforehand. r²SCAN makes the moments of metallic Ni too large, so the magnetic part of its energy is the RPA's on PBEsol's orbitals, which in VASP changes the metal's energy by only 0.001 eV for each Ni atom. Solid Sc and Ni are as r²SCAN+rVV10 relaxed them.", "r²SCAN itself gives a formation energy of −0.466 eV per atom. From the RPA's forms of the elements, without the false moments that it gives metallic Sc, it would give about −0.49.", "Cohesive energy by the RPA: 4.57 ± 0.33 eV per atom, from free atoms, without zero-point motion. For comparison, it gives 3.9 ± 0.3 for hcp Sc and 4.3 ± 0.6 for ferromagnetic fcc Ni, in eV per atom.", "r²SCAN itself gives a cohesive energy of 4.81 eV per atom."], "on_the_method": {"uncertainty_of_the_calculation": {"formation energy": "0.04 eV per atom", "cohesive energy": "0.33 eV per atom"}}}, "run_times": {"this_calculation": ["Choice of k-meshes: 1 s on 4 vCPUs (Intel Xeon).", "VASP, r²SCAN ground state (2 atoms, 18×18×18 k-mesh): 51 s on 16 vCPUs (Intel Xeon).", "VASP, RPA@r²SCAN total energy with its ground state (2 atoms, 4×4×4 k-mesh, 460 eV cutoff, all bands, 307 eV response cutoff): 4.3 min on 16 vCPUs (Intel Xeon).", "VASP, RPA@r²SCAN total energy at reduced cutoffs with its ground state, 3 runs (2 atoms, 380 eV cutoff, bands to 220 eV, 150 eV response cutoff): from 49 s (4×4×4 k-mesh) to 3.1 min (6×6×6 k-mesh) on 16 vCPUs, summing to 5.1 min.", "Together these used 2.8 vCPU-hours."]}}